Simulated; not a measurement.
{"formula": "MnSc2Se4", "space_group": "C2/m", "property": "refractive index and optical absorption", "method": {"name": "r²SCAN by independent particles, moved to HSE06's gap, without excitons, local fields, phonons or spin–orbit coupling", "program": "dft", "known_error": "We have no test on magnets, and in our tests on 54 other crystals with direct gaps over 1.2 eV, it missed the refractive index measured below the gap by 3% on average."}, "notes": ["In a magnet one shift for all transitions is crude, and those within an ion's own shell, which colour many such crystals, are missing.", "The onsets share the error of HSE06's gap. In our tests on eight chalcogenides of divalent manganese, HSE06 missed the measured gap by 0.3 eV on average, and was about 1 eV too narrow in the one oxide.", "The remaining notes are on the crystal's structure and ground state.", "r²SCAN can choose the wrong magnetic order, or give one to a crystal that really has none."], "caution": "Some of these results are doubtful; see the notes after them.", "values": {"refractive_index_at_long_wavelengths": 2.83, "electronic_permittivity": 8.04, "refractive_index_at_589_nm": 3.35, "refractive_index_at_589_nm_by_polarisation": {"at 25° from a": 3.23, "along b": 3.33, "at 52° from c": 3.51}, "birefringence_at_long_wavelengths": 0.07, "birefringence_at_589_nm": 0.28, "abbe_number": null, "onset_of_direct_absorption_at_1_per_μm_eV": 2.01, "onset_above_band_gap_eV": 0.33, "onset_of_direct_absorption_at_10_per_μm_eV": 2.58, "direct_absorption_at_589_nm_per_μm": 2.2, "efficiency_of_an_ideal_solar_cell_0.5_μm_thick_by_direct_absorption_percent": 19.2}, "structure": {"cell": {"a": 14.194, "b": 3.839, "c": 6.692, "beta": 117.64}, "sites": [["Mn", "2a", 0, 0, 0], ["Sc", "4i", 0.2634, 0, 0.2758], ["Se", "4i", 0.1221, 0, 0.4443], ["Se", "4i", 0.3684, 0, 0.0244]], "relaxed_in": "r²SCAN", "starting_structure": "a calculated one from the Alexandria database"}, "ground_state": {"method": "r²SCAN", "program": "dft", "energy_above_hull_meV_per_atom": 15, "magnetic_order": "antiferromagnetic"}, "notes_on_the_results": {"notes": ["Every transition is moved up by 0.66 eV, which makes the least direct gap 1.69 eV, as in HSE06. That is also its band gap.", "The transition across r²SCAN's least direct gap is forbidden or nearly so: its Kane energy 2|p|²/m is under 0.01 eV. The first transition at that point whose mean Kane energy is 1 eV or more lies 0.77 eV higher.", "Direct absorption that is under 1 per μm, but can still matter in a thick piece, begins at the least direct gap of 1.69 eV.", "Some polarisation reaches 1 per μm at 1.93 eV, and at 2.18 eV all of them do, a spread of 0.25 eV. The first polarisation lies nearly perpendicular to the bc plane and the last along b, 90° apart.", "Up to 9 eV, the mean ε₂, smoothed by 0.1 eV, has peaks of 9.2 at 3.7 eV and 9.3 at 5.2 eV.", "Light of 589 nm lies above the direct gap, so the index there is the real part of a complex one, which we haven't tested and which can change fast with the wavelength. The mean index rises by 0.5387 from 656 to 486 nm, for an Abbe number of 4.4, which doesn't count, since the crystal absorbs at or near those wavelengths.", "Sunlight (AM1.5G) offers 22.9 mA/cm² above the band gap of 1.69 eV, of which a film 500 nm thick on a mirror, with no reflection at its front, absorbs 15.1. With only the radiative loss of a perfect absorber with that gap, a film's efficiency would be 19.2%.", "The remaining notes are on the crystal's structure and ground state.", "The crystal lies 15 meV per atom above another structure of this formula, one from the Materials Project in space group Fd-3m.", "Without a U, the gap in r²SCAN of a compound with moments on an open d shell can be several times too narrow."]}, "run_times": {"this_property": ["HSE06 single point with band energies (14 atoms, 30 k-points, bands at 6 k-points, spin-polarised): 45 s on 16 vCPUs (AMD EPYC).", "r²SCAN single point with independent-particle optics (14 atoms, 120 k-points, 30-point k-mesh for the optics, 192 bands, k·p interpolation between the k-points, spin-polarised): 47 s on 16 vCPUs (AMD EPYC).", "r²SCAN single point with independent-particle optics (14 atoms, 120 k-points, 1 k-point for the optics, 51 empty bands, spin-polarised): 33 s on 16 vCPUs (AMD EPYC).", "Together these used 33 vCPU-minutes."]}}